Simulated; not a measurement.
{"formula": "ZnCr2O4", "space_group": "Fd-3m", "property": "the elastic constants, and the bulk, shear and Young's moduli", "method": {"name": "small strains, starting from the crystal as relaxed in PBEsol", "program": "our DFT code", "run_in": "PBEsol", "as_run": ["Our DFT code strained the relaxed crystal, in PBEsol."], "in_general": "The cell is strained slightly along each independent direction, its atoms are relaxed, and the elastic constants are read from the stresses, in the ground state's own method and magnetic order. The moduli are Hill's means for a dense polycrystal at 0 K. They say how a perfect crystal gives at first, and nothing of when it yields or breaks. Our DFT code, VASP or ABINIT gives the forces and stresses, and our own scripts fit the constants to them. Outside our DFT code they also relax the atoms, and they correct VASP's stress for its cutoff."}, "notes": ["Our DFT code strained the relaxed crystal, in PBEsol."], "structure": {"origin_choice": 2, "cell": {"a": 8.265}, "sites": [["Zn", "8a", 0.125, 0.125, 0.125], ["Cr", "16d", 0.5, 0.5, 0.5], ["O", "32e", 0.2612, 0.2612, 0.2612]], "relaxed_in": "PBEsol", "starting_structure": "a measured one from the Crystallography Open Database"}, "values": {"bulk_modulus_in_GPa": 196, "shear_modulus_in_GPa": 60, "Young's_modulus_in_GPa": 164}, "notes_on_the_results": {"notes": ["Elastic constants in GPa (atoms relaxed under strains of about 1%, averaged over magnetic domains): C₁₁ = 266, C₁₂ = 161, C₄₄ = 66.6.", "A polycrystal, by Hill's mean: bulk modulus 196 GPa, shear modulus 60.4 GPa, Young's modulus 164 GPa, Poisson's ratio 0.36."]}, "run_times": {"this_calculation": ["Our DFT code, PBEsol relaxation in a fixed cell for the elastic constants, 5 runs (28 atoms, 64 k-points, spin-polarised): from 53 s (3 steps) to 4.3 min (5 steps) on 16 vCPUs (Intel Xeon), summing to 15 min."]}}